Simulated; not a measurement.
{"material": "amorphous Ta₀.₈Ti₀.₂O₂.₀₆N₀.₂₃ on 4H-SiC", "family": "amorphous insulators on GaN and silicon carbide", "design": {"channel": "4H-SiC", "host": "Ta", "guest": "Ti", "share": 0.2, "nitrogen": 0.1}, "what": "one cell of amorphous Ta₀.₈Ti₀.₂O₂.₀₆N₀.₂₃", "formula": "Ta24Ti6N6O63", "method": "Quenched from the melt with the learned potential PET-MAD, which also gave the vibrations, and relaxed with its cell in r²SCAN (our DFT code). The gap with vibrations is from one snapshot, so its difference from the gap at rest is noisy. A gap is at Γ. It passes over one filled level for every 20 anions, and up to as many empty ones that are spread over fewer than ten atoms. The optical permittivity is from r²SCAN in VASP.", "check_against_measurements": {"summary": "Barriers for holes were compared with 18 photoemission values from three groups, mostly of simple oxides on GaN. A change of insulator within one group's values was 0.63 eV off, against 1.03 eV for predicting no change, but among the metal oxides alone it was hardly better than predicting no change. Barriers for electrons failed the same check (1.6 eV off, no better than no change), and oxynitrides, the interface's own dipole and the other properties are unchecked.", "properties": {"barrier for holes": {"bar": "missed, with an error in a change of 0.63 eV, where 0.5 was allowed and predicting no change gives 1.03", "least_change_taken_as_resolved": "0.65 eV"}}, "failed": {"barrier for electrons": "an error in a change of 1.63 eV, against a bar of 0.50 and 1.60 for predicting no change"}}, "known_limit": "Against 12 measured cases on GaN and SiC, ten of this method's conduction edges were within about 0.8 eV, as often high as low. MgO's was about 3 eV too low, and that of an oxide of Al and Ti 1.5 eV too high. So a change in the barrier for electrons between insulators was no better than predicting none.", "caveats": ["By our own rule, a cell is partly crystallised if its cations' strongest Bragg peak is over half a perfect crystal's. Glassy ones have 0.15 to 0.4 of it, and some lie between.", "The hybrid's gaps of these glasses can miss those of real films by about 2 eV either way. Silica's is 9.9 eV against a measured 8.9 (Afanas'ev and Stesmans, 2000), and MgO's barriers on GaN are 2.3 eV for holes and 0.1 for electrons, against a measured 1.2 and 2.8 (Supardan and colleagues, 2019)."], "quench_ps": 13.8, "partly_crystallised": false, "density_g_cm3": 6.184, "optical_permittivity_zz": 4.165, "gap_ev": {"r2scan": 3.291, "hse06": 4.183, "dielectric_dependent_pbe0": 4.855, "dielectric_dependent_pbe0_with_vibrations": 4.801}, "cations": {"Ta": {"anions_around": 5.375, "median_bond_angstrom": 1.958}, "Ti": {"anions_around": 5.0, "median_bond_angstrom": 1.898}}, "largest_force_left_ev_angstrom": 0.074, "structure_from_learned_potential": {"lattice_angstrom": [[11.655, 0.0, 0.0], [0.0, 11.655, 0.0], [0.0, 0.0, 11.655]], "sites_fractional": [["O", 0.9937, 0.8815, 0.3661], ["Ta", 0.1374, 0.488, 0.3293], ["Ta", 0.7103, 0.9413, 0.1553], ["Ta", 0.9742, 0.9827, 0.488], ["O", 0.232, 0.4129, 0.4573], ["O", 0.6736, 0.7736, 0.595], ["O", 0.041, 0.7973, 0.0687], ["Ta", 0.2599, 0.014, 0.3283], ["Ta", 0.9883, 0.4949, 0.9145], ["O", 0.1027, 0.4161, 0.9962], ["O", 0.4079, 0.6046, 0.8301], ["O", 0.307, 0.5208, 0.2934], ["Ta", 0.0678, 0.8152, 0.902], ["Ti", 0.6008, 0.1623, 0.0098], ["O", 0.6289, 0.3166, 0.0276], ["O", 0.9379, 0.8293, 0.8154], ["O", 0.8738, 0.191, 0.6867], ["O", 0.4543, 0.85, 0.8498], ["Ta", 0.4008, 0.4407, 0.4392], ["N", 0.452, 0.3956, 0.5942], ["Ti", 0.9518, 0.3277, 0.6694], ["Ta", 0.9147, 0.5943, 0.5353], ["O", 0.6674, 0.5419, 0.9635], ["O", 0.8578, 0.4017, 0.9446], ["N", 0.2047, 0.7691, 0.793], ["O", 0.6128, 0.6907, 0.3175], ["O", 0.4636, 0.337, 0.3358], ["O", 0.8533, 0.6645, 0.6693], ["O", 0.073, 0.258, 0.7625], ["Ta", 0.7436, 0.6818, 0.9653], ["N", 0.0872, 0.339, 0.3042], ["O", 0.298, 0.1867, 0.3575], ["Ti", 0.7006, 0.0463, 0.3832], ["O", 0.6456, 0.2233, 0.625], ["O", 0.5003, 0.8074, 0.4683], ["O", 0.6951, 0.035, 0.0264], ["O", 0.3352, 0.31, 0.1282], ["Ta", 0.2528, 0.3523, 0.9908], ["O", 0.5108, 0.1541, 0.139], ["O", 0.1081, 0.0825, 0.3947], ["N", 0.5616, 0.4207, 0.7938], ["O", 0.2974, 0.9857, 0.4961], ["Ta", 0.158, 0.1507, 0.6821], ["O", 0.0362, 0.2634, 0.5441], ["O", 0.89, 0.626, 0.9655], ["O", 0.8991, 0.4401, 0.5599], ["Ta", 0.5064, 0.8109, 0.2847], ["O", 0.7109, 0.0953, 0.2427], ["O", 0.658, 0.5186, 0.5572], ["Ta", 0.6257, 0.3851, 0.6461], ["O", 0.6749, 0.9036, 0.3287], ["N", 0.0206, 0.477, 0.7563], ["Ti", 0.7369, 0.1387, 0.7255], ["O", 0.7415, 0.98, 0.718], ["O", 0.2733, 0.0798, 0.7709], ["O", 0.8699, 0.9258, 0.183], ["O", 0.9027, 0.8744, 0.5808], ["O", 0.5522, 0.8804, 0.1486], ["O", 0.3878, 0.7206, 0.2329], ["Ta", 0.6305, 0.663, 0.4793], ["O", 0.7113, 0.7643, 0.8346], ["O", 0.5646, 0.0646, 0.4662], ["O", 0.1302, 0.591, 0.1907], ["O", 0.7067, 0.2083, 0.8654], ["O", 0.2915, 0.0807, 0.1786], ["Ta", 0.028, 0.8947, 0.1976], ["Ta", 0.4544, 0.9582, 0.5154], ["Ta", 0.2835, 0.6161, 0.1529], ["O", 0.3261, 0.9808, 0.9709], ["O", 0.026, 0.5694, 0.4069], ["Ta", 0.7948, 0.8211, 0.6983], ["O", 0.0625, 0.6641, 0.598], ["O", 0.5028, 0.1202, 0.8894], ["Ta", 0.1509, 0.2492, 0.4267], ["O", 0.0729, 0.0312, 0.1369], ["Ta", 0.3415, 0.74, 0.8784], ["O", 0.4182, 0.9517, 0.3282], ["Ta", 0.3985, 0.4538, 0.7483], ["O", 0.3163, 0.5056, 0.0466], ["O", 0.4781, 0.5797, 0.4525], ["Ta", 0.6999, 0.3838, 0.8973], ["N", 0.3223, 0.3536, 0.8463], ["O", 0.4619, 0.9805, 0.6726], ["O", 0.2478, 0.2183, 0.5742], ["O", 0.8444, 0.0676, 0.4527], ["O", 0.7722, 0.3871, 0.7362], ["O", 0.1127, 0.965, 0.9253], ["Ti", 0.4013, 0.2211, 0.2271], ["O", 0.1871, 0.885, 0.2678], ["O", 0.2892, 0.7336, 0.0304], ["O", 0.7934, 0.6481, 0.4422], ["Ta", 0.1311, 0.6083, 0.7275], ["Ti", 0.2012, 0.0546, 0.0362], ["Ta", 0.406, 0.01, 0.8333], ["O", 0.0891, 0.6332, 0.8978], ["O", 0.1962, 0.1971, 0.9874], ["O", 0.7337, 0.7826, 0.0861], ["O", 0.2619, 0.5352, 0.6774], ["O", 0.0709, 0.032, 0.6155]]}, "structure_after_r2scan": {"lattice_angstrom": [[12.134, 0.324, -0.138], [0.324, 10.96, -0.719], [-0.138, -0.719, 11.61]], "sites_fractional": [["O", 0.9925, 0.8589, 0.3687], ["Ta", 0.128, 0.5021, 0.336], ["Ta", 0.7673, 0.0158, 0.1853], ["Ta", 0.9431, 0.9342, 0.5118], ["O", 0.2269, 0.4149, 0.454], ["O", 0.6584, 0.7669, 0.6216], ["O", 0.0233, 0.8316, 0.0937], ["Ta", 0.2807, 0.9995, 0.2769], ["Ta", 0.9662, 0.4937, 0.934], ["O", 0.0858, 0.4158, 0.0062], ["O", 0.3864, 0.6054, 0.8561], ["O", 0.2844, 0.564, 0.3291], ["Ta", 0.0421, 0.8232, 0.9257], ["Ti", 0.6069, 0.1708, 0.9987], ["O", 0.6087, 0.337, 0.0152], ["O", 0.919, 0.8423, 0.8344], ["O", 0.8943, 0.1873, 0.691], ["O", 0.434, 0.8183, 0.785], ["Ta", 0.3848, 0.4604, 0.4436], ["N", 0.4382, 0.3989, 0.5893], ["Ti", 0.9759, 0.3128, 0.6623], ["Ta", 0.9045, 0.5859, 0.552], ["O", 0.6635, 0.5666, 0.9489], ["O", 0.8413, 0.3994, 0.9354], ["N", 0.179, 0.7584, 0.8221], ["O", 0.6297, 0.6578, 0.3165], ["O", 0.4499, 0.3484, 0.3341], ["O", 0.8356, 0.6458, 0.6986], ["O", 0.1019, 0.2391, 0.7439], ["Ta", 0.726, 0.7212, 0.0004], ["N", 0.0944, 0.3362, 0.2916], ["O", 0.3005, 0.1764, 0.3285], ["Ti", 0.6831, 0.091, 0.4166], ["O", 0.6601, 0.1999, 0.5787], ["O", 0.5412, 0.8251, 0.4435], ["O", 0.732, 0.0914, 0.0547], ["O", 0.3451, 0.3122, 0.1164], ["Ta", 0.2432, 0.3641, 0.9979], ["O", 0.5372, 0.1631, 0.1382], ["O", 0.1256, 0.0636, 0.3561], ["N", 0.5443, 0.4118, 0.7875], ["O", 0.3053, 0.975, 0.4512], ["Ta", 0.1724, 0.1242, 0.642], ["O", 0.0522, 0.2394, 0.5288], ["O", 0.8648, 0.6376, 0.9966], ["O", 0.9027, 0.4214, 0.5641], ["Ta", 0.5424, 0.7813, 0.255], ["O", 0.729, 0.1659, 0.3077], ["O", 0.6427, 0.5033, 0.558], ["Ta", 0.6009, 0.3724, 0.6298], ["O", 0.6726, 0.9471, 0.2956], ["N", 0.0091, 0.4605, 0.7744], ["Ti", 0.7526, 0.157, 0.7107], ["O", 0.7594, 0.9879, 0.709], ["O", 0.2794, 0.05, 0.7354], ["O", 0.9185, 0.0297, 0.2247], ["O", 0.8884, 0.8128, 0.584], ["O", 0.5992, 0.7641, 0.1055], ["O", 0.4194, 0.6897, 0.2252], ["Ta", 0.6236, 0.6567, 0.4853], ["O", 0.7031, 0.8004, 0.8679], ["O", 0.5265, 0.101, 0.4279], ["O", 0.1183, 0.6058, 0.2128], ["O", 0.697, 0.1992, 0.8554], ["O", 0.3429, 0.0619, 0.1411], ["Ta", 0.0492, 0.927, 0.2357], ["Ta", 0.4558, 0.9741, 0.4788], ["Ta", 0.2644, 0.6605, 0.1854], ["O", 0.325, 0.9508, 0.9264], ["O", 0.0105, 0.574, 0.4225], ["Ta", 0.7794, 0.8141, 0.7263], ["O", 0.0452, 0.6489, 0.631], ["O", 0.5096, 0.0827, 0.8923], ["Ta", 0.1583, 0.2425, 0.4057], ["O", 0.1533, 0.0169, 0.1563], ["Ta", 0.3196, 0.7653, 0.8946], ["O", 0.433, 0.9266, 0.2864], ["Ta", 0.3848, 0.45, 0.7621], ["O", 0.281, 0.5276, 0.0696], ["O", 0.4719, 0.6001, 0.4687], ["Ta", 0.6818, 0.3962, 0.891], ["N", 0.3139, 0.3521, 0.8556], ["O", 0.4793, 0.9995, 0.6408], ["O", 0.2572, 0.2041, 0.5511], ["O", 0.8216, 0.0344, 0.4803], ["O", 0.739, 0.3606, 0.7291], ["O", 0.1019, 0.9756, 0.939], ["Ti", 0.4116, 0.2183, 0.2095], ["O", 0.2053, 0.8357, 0.262], ["O", 0.2826, 0.7616, 0.051], ["O", 0.7812, 0.6237, 0.4611], ["Ta", 0.1165, 0.5908, 0.7521], ["Ti", 0.2218, 0.0482, 0.0198], ["Ta", 0.4184, 0.9874, 0.7909], ["O", 0.0592, 0.6389, 0.9194], ["O", 0.1985, 0.1964, 0.9859], ["O", 0.7874, 0.858, 0.1037], ["O", 0.2442, 0.5152, 0.6884], ["O", 0.0661, 0.9997, 0.592]]}, "run_times": ["r²SCAN and HSE06 on the channel's crystal in our DFT code (8 atoms): 8 s on 16 vCPUs (Intel Xeon).", "melt, quench and vibrations of the glass with PET-MAD, 6 runs (99 atoms): 1,449 to 2,530 s each on 4 vCPUs (AMD EPYC, Intel Xeon).", "r²SCAN relaxation of the glass in our DFT code, 6 runs (99 atoms): 272 to 1,160 s each on 16 vCPUs (AMD EPYC, Intel Xeon).", "levels of the glass in our DFT code, once with HSE06 and twice with dielectric-dependent PBE0, 6 runs (99 atoms): 320 to 517 s each on 16 vCPUs (AMD EPYC, Intel Xeon).", "melt and quench of the insulator on the channel with PET-MAD, 10 runs (278 atoms): 776 to 1,939 s each on 16 vCPUs (AMD EPYC, Intel Xeon).", "r²SCAN relaxation of the stack in our DFT code, 10 runs (374 atoms): 213 to 686 s each on 16 vCPUs (AMD EPYC, Intel Xeon)."]}